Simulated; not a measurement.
{"formula": "Y3Co2Ga3", "space_group": "Cmcm", "property": "relaxed structure and formation energy", "method": {"name": "r²SCAN", "program": "dft", "known_error": "On magnetic metals in our tests, it missed measured formation enthalpies by 0.08 eV per atom and volumes by 2% on average. Its competing phases and elements may have used any of our builds. Put on one zero, their energies agreed within 0.13 meV per atom in nine of ten, but about one magnetic run in fifty ended in another state."}, "notes": ["A learned potential took the relaxation's first steps, and DFT finished it. No distortion of lower symmetry was looked for, except any that an order of spins or orbitals brings, so the crystal may be unstable against one.", "The hull is built from a list of measured and predicted phases of these elements, in the same method. Most of those were relaxed by a learned potential and then loosely by DFT, which in a few left the potential's cell as it was.", "In our tests the cohesive energies of 22 transition metals missed by 0.4 eV per atom on average, and a compound carries its elements' errors in proportion.", "The states at the Fermi level are averaged over about 0.1 eV.", "A label such as Y1 counts that element's sites, in the structure's order.", "The formation energy is relative to hcp Y (ferromagnetic in r²SCAN, unlike the real metal; the moments lower that metal by about 40 meV per Y atom), ferromagnetic fcc Co (lower in r²SCAN than its usual form) and α-Ga.", "Our list of phases has no other structure of this formula, so none was compared.", "r²SCAN puts the magnetic metals Cr, Fe and Co too low in energy beside many of their compounds, so one that has been made can seem unstable, most of all where that element is among its competing phases. In our tests, the formation energies of CoSb, Co₂P, Zr₂Co, HfCo₂, FeGe, FeSi and Cr₃Si lay about 0.1 to 0.2 eV per atom above measured ones, but those of Pt's alloys with Cr or Fe (CrPt₃, FePt, FePt₃ and Fe₃Pt) lay about as far below.", "r²SCAN can give a metal moments that are too large, or that the real one lacks, and can choose the wrong order."], "caution": "Some of these results are doubtful; see the notes after them.", "structure": {"cell": {"a": 4.309, "b": 10.259, "c": 14.217}, "sites": [["Y", "4c", 0, 0.116, 0.25], ["Y", "8f", 0, 0.4069, 0.1068], ["Co", "8f", 0, 0.2882, 0.5876], ["Ga", "4c", 0, 0.8145, 0.25], ["Ga", "8f", 0, 0.1196, 0.0411]], "relaxed_in": "r²SCAN", "before_relaxation": {"source": "a calculated one from the Alexandria database", "space_group": "Cmcm", "cell": {"a": 4.19, "b": 10.585, "c": 14.147}, "sites": [["Y", "4c", 0, 0.1346, 0.25], ["Y", "8f", 0, 0.4149, 0.1082], ["Co", "8f", 0, 0.2847, 0.5896], ["Ga", "4c", 0, 0.8315, 0.25], ["Ga", "8f", 0, 0.1248, 0.0405]]}}, "values": {"formation_energy_eV_per_atom": -0.51, "energy_above_hull_meV_per_atom": 63, "cohesive_energy_eV_per_atom": 4.3, "band_gap_eV": 0.0, "states_at_fermi_level_per_eV_per_atom": 0.53, "unenhanced_sommerfeld_coefficient_mJ_per_K2_per_mol_of_atoms": 1.25, "density_g_per_cm3": 6.28, "volume_Å3_per_atom": 19.64, "magnetic_order": "antiferromagnetic", "kind_of_order_is_decided_in_this_method": true, "net_moment_μB_per_formula_unit": 0.0, "dimensions_of_bonding": 3, "is_polar": false, "nearest_neighbours_Å": {"Co–Ga": 2.44, "Y–Co": 2.95, "Y–Ga": 2.96}, "neighbours": {"Y1": "5 Ga (2 at 2.96, 2 at 2.97 and 1 at 3.09 Å), 4 Co at 3.31 Å and 6 Y (2 at 3.61 and 4 at 3.66 Å)", "Y2": "4 Co (2 at 2.95, 1 at 3.02 and 1 at 3.14 Å), 7 Ga at 3.02 to 3.21 Å and 4 Y (1 at 3.59, 1 at 3.61 and 2 at 3.66 Å)", "Co": "4 Ga (2 at 2.44, 1 at 2.52 and 1 at 2.54 Å) and 6 Y at 2.95 to 3.31 Å", "Ga1": "2 Co at 2.54 Å (131° apart) and 7 Y (2 at 2.96, 1 at 3.09 and 4 at 3.11 Å)", "Ga2": "3 Co (2 at 2.44 and 1 at 2.52 Å), 1 Ga at 2.72 Å and 6 Y at 2.97 to 3.21 Å"}, "shortest_distances_of_other_pairs_Å": {"Co–Co": 3.39}, "lowest_mixture_of_other_formulas": [{"formula": "YGa", "space_group": "Cmcm", "share_of_atoms": 0.75, "formation_energy_eV_per_atom": -0.764, "structure_is_from": "the Materials Project"}, {"formula": "Co", "share_of_atoms": 0.25}], "energy_above_that_mixture_meV_per_atom": 63}, "notes_on_the_results": {"notes": ["The relaxed crystal is itself among the listed phases, one from Alexandria.", "A non-collinear magnetic order, of which none was calculated, is likely to be lower.", "In its magnetic order, a distortion shifts atoms by up to 0.03 Å, which is averaged out in the structure that is given."]}, "run_times": {"relaxation_and_ground_state": ["The learned potential PET-OMat, first guess at the structure, which DFT may not use (16 atoms): 12 s on 4 vCPUs (AMD EPYC).", "r²SCAN single point, 2 runs (16 atoms): 25 s (120 k-points, light settings) and 31 s (40 k-points, spin-polarised) on 4 vCPUs (AMD EPYC).", "r²SCAN single point, 18 runs (spin-polarised): from 15 s (16 atoms, 128 k-points, light settings) to 83 s (32 atoms, 144 k-points) on 16 vCPUs (AMD EPYC), summing to 10 min.", "r²SCAN relaxation, 3 runs (spin-polarised): from 59 s (16 atoms, 180 k-points, 8 steps) to 88 s (32 atoms, 72 k-points, 5 steps) on 16 vCPUs (AMD EPYC), summing to 3.7 min.", "r²SCAN single point with band energies (32 atoms, 144 k-points, bands at 130 k-points, spin-polarised): 3.3 min on 16 vCPUs (AMD EPYC).", "Together these used 4.7 vCPU-hours."]}}